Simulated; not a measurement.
{"formula": "Sc6AlSn2", "space_group": "P-62m", "property": "electric field gradients and quadrupole couplings", "method": {"name": "r²SCAN", "program": "dft", "known_error": "In our tests on 74 crystals, none a known magnet or with a U, 83 quadrupole couplings lay typically 10% from the measured ones, but small ones can be far off, and in four salts with nearly degenerate d orbitals Fe's Mössbauer splittings were mostly 1.6 to 3 times too large."}, "notes": ["The gradients are for atoms at rest. Vzz is the tensor's principal value of largest size. A coupling is the size of eQVzz/h, for the isotope's tabulated quadrupole moment Q (Stone, IAEA, INDC(NDS)-0833, 2021). A site's number counts its element's sites in the structure's order.", "Spin–orbit coupling is left out, which can move the gradients at and beside Sn. In our tests it moved some heavy elements' by next to nothing, and Bi's in Bi₂Se₃ by over half.", "The gradients are those of the magnetic state, whose order, uneven filling of the orbitals or slight distortion can give a site a gradient or an asymmetry that the structure's symmetry forbids. Where it makes a site's atoms differ, the largest is given. An NQR line leaves out the hyperfine field of that order, which would split it.", "The remaining notes are on the crystal's structure and ground state.", "r²SCAN can give a metal moments that are too large, or that the real one lacks, and can choose the wrong order."], "caution": "Some of these results are doubtful; see the notes after them.", "values": {"sites": {"Sc1": {"Vzz_1e21_V_per_m2": 0.68, "asymmetry": 0.34, "isotope": "45Sc", "quadrupole_coupling_size_MHz": 3.63, "highest_NQR_line_MHz": 0.769}, "Sc2": {"Vzz_1e21_V_per_m2": -2.12, "asymmetry": 0.36, "isotope": "45Sc", "quadrupole_coupling_size_MHz": 11.3, "highest_NQR_line_MHz": 2.38}, "Al": {"Vzz_1e21_V_per_m2": -1.79, "asymmetry": 0.0, "Vzz_axis": "along c", "isotope": "27Al", "quadrupole_coupling_size_MHz": 6.35, "highest_NQR_line_MHz": 1.9}, "Sn": {"Vzz_1e21_V_per_m2": 7.23, "asymmetry": 0.0}}}, "structure": {"cell": {"a": 7.702, "c": 4.117}, "sites": [["Sc", "3f", 0.4061, 0, 0], ["Sc", "3g", 0.7527, 0, 0.5], ["Al", "1a", 0, 0, 0], ["Sn", "2d", "1/3", "2/3", 0.5]], "relaxed_in": "r²SCAN", "starting_structure": "a calculated one from the Alexandria database"}, "ground_state": {"method": "r²SCAN", "program": "dft", "energy_above_hull_meV_per_atom": 35, "magnetic_order": "ferromagnetic"}, "notes_on_the_results": {"notes": ["By Löwdin's projections, Al's p orbital along the axis of Vzz holds 1.01 electrons, and the two across it 1.04 each on average. These counts move charge from anions to cations, so they compare only between sites with like neighbours, and to about 0.03 electron. In our tests an imbalance of under 0.2 electron followed the gradient poorly.", "At Sc1, Sc2 and Sn, a coarser mesh of k-points may change the gradient by up to a quarter, or by 0.04 × 10²¹ V/m² where it is small."]}, "run_times": {"this_property": ["r²SCAN single point with electric field gradients, 2 runs (9 atoms, spin-polarised): 78 s (1,296 k-points) and 2.3 min (2,420 k-points) on 16 vCPUs (Intel Xeon).", "r²SCAN single point (9 atoms, 588 k-points, spin-polarised): 2.9 min on 4 vCPUs (Intel Xeon).", "Together these used 69 vCPU-minutes."]}}